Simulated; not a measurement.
{"formula": "TeSe2O6", "space_group": "P2_1/c", "property": "electronic permittivity and Born charges", "method": {"name": "HSE06 perturbation theory, with the ions held, on the structure from r²SCAN", "program": "dft", "known_error": "In our tests of HSE06 on 19 crystals without moments, the electronic permittivity was typically 2% from the measured one, and at worst 35% too low."}, "notes": ["Those differ slightly, which adds to the error of any difference between the runs, and can by itself fail a check.", "The indices and the reflectance, at normal incidence, hold well below the gap and above the vibrations, and the polarisability is by Clausius and Mossotti's relation. A single permittivity is a mean over directions, and the single index and the reflectance follow from the mean electronic permittivity. The principal indices are listed lowest first, and the birefringence is their spread.", "Tensors have x along a and y in the plane of a and b, and a Born tensor is that of the atom at its site's listed position, with a row for each direction of the field. An element's sites are numbered in the structure's order.", "The values leave out spin–orbit coupling.", "The remaining notes are on the crystal's structure and ground state.", "The gap in r²SCAN is typically 20 to 30% too narrow, by our tests.", "With spin–orbit coupling a gap in r²SCAN is usually too narrow, so it needn't be nearer the real one than the gap without."], "caution": "Some of these results are doubtful; see the notes after them.", "values": {"electronic_permittivity": 4.43, "refractive_index": 2.1, "principal_refractive_indices": [1.944, 2.167, 2.194], "birefringence": 0.25, "reflectance_below_the_gap": 0.127, "electronic_polarisability_Å3_per_formula_unit": 18.9, "electronic_permittivity_tensor": [[4.63, 0, 0.39], [0, 4.7, 0], [0.39, 0, 3.96]], "born_charges_e": [{"site": "Te", "mean": 7.19, "tensor": [[7.7, -0.72, -0.01], [0.79, 7.26, 0.03], [1.3, 0.57, 6.62]]}, {"site": "Se", "mean": 3.37, "tensor": [[3.6, 0.44, 1.52], [-0.09, 4.17, -0.73], [0.41, -1.45, 2.34]]}, {"site": "O1", "mean": -2.16, "tensor": [[-2.98, -1.06, 1.76], [-1.56, -1.46, 1.25], [1.33, 0.72, -2.04]]}, {"site": "O2", "mean": -2.51, "tensor": [[-1.28, -1.27, -0.56], [-1.76, -4.82, -1.1], [-0.98, -2.55, -1.42]]}, {"site": "O3", "mean": -2.3, "tensor": [[-3.19, -1.29, -2.72], [-1.56, -1.52, -1.41], [-1.42, -0.72, -2.19]]}]}, "structure": {"cell": {"a": 4.93, "b": 8.901, "c": 7.157, "beta": 109.36}, "sites": [["Te", "2a", 0, 0, 0], ["Se", "4e", 0.3584, 0.1459, 0.6765], ["O", "4e", 0.0958, 0.0486, 0.7306], ["O", "4e", 0.2504, 0.1723, 0.1893], ["O", "4e", 0.37, 0.6478, 0.5986]], "relaxed_in": "r²SCAN", "starting_structure": "a calculated one from the Open Quantum Materials Database"}, "ground_state": {"method": "r²SCAN", "program": "dft", "energy_above_hull_meV_per_atom": 72, "magnetic_order": "none"}, "notes_on_the_results": {"notes": ["The field's k-mesh was a little too coarse. So HSE06's response is corrected by two thirds of the change that r²SCAN shows from that mesh to a converged one, since HSE06's electronic permittivity changed by about that share in our tests. Uncorrected, the mean electronic permittivity is 4.37.", "The structure's stability wasn't tested in HSE06. In r²SCAN a vibration at Γ is imaginary, at 168i cm⁻¹."]}, "run_times": {"this_property": ["HSE06 single point (18 atoms, 20 k-points): 24 s on 16 vCPUs (AMD EPYC).", "HSE06 DFPT permittivity and Born charges with their ground state (18 atoms, 20 k-points): 20 min on 16 vCPUs (AMD EPYC).", "r²SCAN DFPT permittivity and Born charges with their ground state (18 atoms, 20 k-points): 75 s on 16 vCPUs (AMD EPYC).", "r²SCAN DFPT permittivity and Born charges with their ground state (18 atoms, 48 k-points, further k-points of its own for the field's response): 47 s on 16 vCPUs (AMD EPYC).", "Together these used 6.0 vCPU-hours."]}}